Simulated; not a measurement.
{"formula": "TbEr2YN4", "space_group": "P2/m", "property": "refractive index and optical absorption", "method": {"name": "r²SCAN by independent particles, moved to HSE06's gap, without excitons, local fields, phonons or spin–orbit coupling", "program": "our DFT code", "known_error": "We have no test with 4f electrons held in the core, and in our tests on 54 other crystals with direct gaps over 1.2 eV, it missed the refractive index measured below the gap by 3% on average."}, "notes": ["The onsets share the error of HSE06's gap. In our tests on six semiconductors with 4f electrons in the core, HSE06's gap was narrower than the measured one, mostly an edge of absorption, by 0.35 eV on average and by up to 0.6.", "The remaining notes are on the crystal's structure and ground state.", "Tb and Er are calculated as trivalent, with their 4f electrons held in the core, so those moments and levels are left out. Their PAW files are pslibrary's, regenerated with an added f projector that was set by agreement with VASP."], "caution": "Some of these results are doubtful; see the notes after them.", "values": {"refractive_index_at_long_wavelengths": 3.02, "electronic_permittivity": 9.1, "refractive_index_at_589_nm": 2.96, "birefringence_at_long_wavelengths": 0.005, "birefringence_at_589_nm": 0.002, "abbe_number": null, "onset_of_direct_absorption_at_1_per_μm_eV": 1.29, "onset_above_band_gap_eV": 0.35, "onset_of_direct_absorption_at_10_per_μm_eV": 1.45, "direct_absorption_at_589_nm_per_μm": 20, "efficiency_of_an_ideal_solar_cell_0.5_μm_thick_by_direct_absorption_percent": 22.4}, "structure": {"cell": {"a": 5.958, "b": 3.44, "c": 5.959, "beta": 109.47}, "sites": [["Tb", "1a", 0, 0, 0], ["Er", "1f", 0, 0.5, 0.5], ["Er", "1g", 0.5, 0, 0.5], ["Y", "1e", 0.5, 0.5, 0], ["N", "2m", 0.2493, 0, 0.7462], ["N", "2n", 0.2519, 0.5, 0.2542]], "relaxed_in": "r²SCAN", "starting_structure": "a calculated one from the Alexandria database"}, "ground_state": {"method": "r²SCAN", "program": "our DFT code", "energy_above_hull_meV_per_atom": 5, "magnetic_order_without_4f_moments": "none"}, "notes_on_the_results": {"notes": ["Every transition is moved up by 0.49 eV, which makes the least direct gap 0.94 eV, as in HSE06. That is also its band gap.", "The transition across r²SCAN's least direct gap, at Γ, is weak: its Kane energy 2|p|²/m is 0.03 eV, as a mean over polarisations. That is summed over the 3 transitions within about 0.03 eV of the lowest. The first transition at that point whose mean Kane energy is 1 eV or more lies 0.41 eV higher.", "Direct absorption that is under 1 per μm, but can still matter in a thick piece, begins at the least direct gap of 0.94 eV.", "The polarisations' onsets lie close together: their spread, from where one reaches 1 per μm to where all do, is 0.01 eV.", "Up to 8 eV, the mean ε₂, smoothed by 0.1 eV, has a peak of 5.8 at 1.8 eV.", "Light of 589 nm lies above the direct gap, so the index there is the real part of a complex one, which we haven't tested and which can change fast with the wavelength. The mean index doesn't rise from 656 nm to 486, where it is 3.10 and 2.76, so it has no Abbe number.", "Sunlight (AM1.5G) offers 51.5 mA/cm² above the band gap of 0.94 eV, of which a film 500 nm thick on a mirror, with no reflection at its front, absorbs 37.8. With only the radiative loss of a perfect absorber with that gap, a film's efficiency would be 22.4%. That is as uncertain as the absorption near the edge.", "The shift exceeds the gap that it corrects, so the strength of the absorption near the edge is uncertain. The 4f electrons of Tb and Er are held in the core, so every transition from or to them is missing, and the real crystal can absorb light below these onsets.", "The remaining notes are on the crystal's structure and ground state.", "In r²SCAN, a gap as narrow as this crystal's is often half the real one, or less."]}, "run_times": {"this_property": ["Our DFT code, HSE06 single point with band energies (8 atoms, 128 k-points, bands at 2 k-points): 84 s on 16 vCPUs (Intel Xeon).", "Our DFT code, r²SCAN single point with independent-particle optics (8 atoms, 250 k-points, 78 bands, k·p interpolation between the k-points): 66 s on 4 vCPUs (Intel Xeon).", "Our DFT code, r²SCAN single point with independent-particle optics (8 atoms, 250 k-points, 1 k-point for the optics, 30 empty bands): 17 s on 4 vCPUs (Intel Xeon).", "Together these used 28 vCPU-minutes."]}}